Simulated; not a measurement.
{"material": "amorphous Ge₄₄Se₅₆", "nominal_atomic_percent": {"Ge": 44.0, "Se": 56.0}, "how_its_cells_were_made": "A learned potential (a NEP) cooled 6 melts of about 100 atoms (starting temperature 1200 K) at 0.7 K/ps, under 0.3 GPa, and another, PET-MAD, annealed them. VASP, in r²SCAN+rVV10 without spin, then relaxed each glass's atoms and volume at 0 K. The melts were cooled under a load, which was chosen to bring six trial glasses near their measured densities. So fast a quench leaves more disorder than a real glass has, and the composition may really crystallise or unmix.", "cell": "Number 1 of 6. One cell's values scatter about the glass's.", "atoms_in_the_cell": {"Ge": 44, "Se": 56}, "structure": {"method": "A learned potential's quench, last relaxed in r²SCAN+rVV10 by our DFT code.", "cubic_cell_side_angstrom": 13.985, "positions_angstrom": {"Ge": [[1.5, 1.77, 5.04], [10.42, 12.5, 2.26], [11.31, 6.92, 11.63], [11.76, 10.17, 9.8], [0.67, 5.93, 6.7], [13.98, 4.07, 0.12], [2.19, 1.27, 12.44], [1.64, 4.88, 3.04], [0.98, 7.48, 12.09], [12.78, 9.45, 5.67], [13.48, 13.73, 9.46], [3.09, 0.38, 8.1], [5.87, 13.53, 4.95], [10.95, 0.0, 9.49], [5.33, 12.85, 11.01], [8.69, 3.55, 5.39], [6.95, 8.07, 11.05], [1.42, 3.3, 9.61], [4.87, 1.56, 13.41], [12.38, 12.59, 0.83], [1.45, 12.93, 1.08], [4.39, 4.99, 5.73], [0.04, 12.66, 6.98], [10.45, 8.82, 3.59], [6.76, 4.42, 6.66], [10.02, 5.39, 8.24], [8.32, 6.06, 2.62], [4.53, 10.86, 8.23], [10.5, 4.35, 0.26], [5.01, 13.8, 2.58], [8.38, 11.39, 10.64], [11.45, 12.3, 12.54], [4.9, 1.17, 6.67], [6.6, 10.26, 2.69], [7.94, 12.87, 13.79], [4.11, 9.18, 11.61], [3.36, 5.29, 0.17], [4.16, 9.31, 4.65], [7.03, 5.04, 13.36], [3.51, 8.31, 7.64], [9.29, 1.25, 6.24], [12.81, 6.65, 9.59], [11.26, 12.36, 4.57], [12.01, 5.62, 3.04]], "Se": [[10.12, 10.36, 12.21], [8.26, 7.71, 4.24], [3.9, 2.63, 4.93], [10.1, 11.84, 8.75], [0.88, 7.93, 9.75], [11.81, 4.52, 12.3], [13.53, 11.68, 4.47], [11.45, 7.5, 7.81], [4.8, 7.27, 10.37], [8.26, 6.21, 11.72], [8.08, 9.23, 9.38], [8.14, 3.72, 3.1], [11.51, 0.46, 5.75], [5.43, 7.86, 6.06], [6.87, 0.68, 12.28], [8.19, 13.31, 5.36], [2.32, 3.24, 1.45], [13.94, 1.66, 10.96], [0.3, 4.04, 4.86], [2.62, 12.27, 7.13], [13.43, 4.51, 8.48], [5.0, 4.0, 12.6], [10.33, 0.27, 11.82], [10.29, 6.58, 1.21], [2.74, 13.18, 3.1], [10.29, 10.37, 5.6], [5.78, 12.16, 1.06], [10.58, 4.81, 5.88], [7.56, 6.14, 8.0], [3.51, 6.12, 3.78], [13.71, 0.6, 1.04], [4.33, 9.19, 2.35], [13.32, 11.85, 11.08], [3.76, 0.91, 10.37], [5.86, 11.1, 5.19], [8.48, 3.21, 13.75], [12.93, 8.09, 13.06], [6.09, 12.73, 8.62], [13.54, 10.41, 7.84], [9.73, 10.31, 1.71], [2.98, 5.41, 7.62], [8.98, 0.26, 1.63], [1.62, 5.14, 12.27], [6.45, 6.45, 1.2], [2.57, 8.71, 13.33], [0.11, 10.96, 1.08], [9.35, 1.58, 8.62], [3.13, 10.85, 10.3], [6.19, 9.61, 12.72], [1.16, 1.71, 7.56], [6.08, 2.64, 8.1], [2.11, 9.34, 5.7], [5.65, 1.9, 1.72], [0.24, 6.27, 1.65], [2.56, 12.89, 13.02], [11.72, 3.33, 2.01]]}}, "density": {"method": "The volume that VASP's r²SCAN+rVV10 gave after the learned potential's quench.", "known_error": "It was about 4% under the measured density in 32 chalcogenide glasses and films.", "g_per_cm3": 4.63}, "thermal_conductivity": {"method": "Calculated by the harmonic theory of Allen and Feldman, in r²SCAN+rVV10 without spin, by our plane-wave PAW DFT code. That relaxed the cell's atoms again at its volume, to 0.003 eV/Å, and found its force constants by perturbation theory, at 300 eV and Γ. They were interpolated to 4×4×4 wavevectors, with the long-ranged forces of the Born charges. A mode's diffusivity sums its couplings to the others by the heat flux, and we gave that sum's delta function a Gaussian's standard deviation of 0.41 meV, which is four spacings of the lower half of the modes. The modes have Bose–Einstein statistics, and the structure is frozen at every temperature. Anharmonicity, the long free paths of sound waves, any electrons' heat and a film's interfaces are left out.", "known_error": "It usually reads low, and it failed its check on changes. For about 35 chalcogenide glasses and films at room temperature, it gave a median of about 0.75 of the measured value, and 0.6 to 1.15 for eight in ten. Most bulk selenides read about 0.7, as did Ge₂Sb₂Te₅, the best-measured film, while one laboratory's films and two Te-rich glasses mostly read high. It followed the changes among bulk Ge–Ga–Se glasses, but among like tellurides it did worse than assuming none. Other temperatures are unchecked, and many such glasses soften or crystallise below 600 K.", "at_300_k_w_per_m_k": 0.197, "along_x_y_and_z_at_300_k_w_per_m_k": [0.206, 0.184, 0.203], "by_temperature_w_per_m_k": {"100 K": 0.175, "150 K": 0.188, "200 K": 0.193, "250 K": 0.196, "300 K": 0.197, "400 K": 0.199, "500 K": 0.2, "600 K": 0.2}}, "dielectric_response": {"method": "Perturbation theory in r²SCAN+rVV10 by our DFT code, on one shifted k-point, with the ions' part from the harmonic modes at Γ. One soft mode can dominate that part in a cell.", "known_error": "These weren't checked against measurements, and defect levels in a quenched cell's gap can inflate them. In 99 chalcogenide cells the electronic constant was a median 6% above that of a method in VASP, and the static one 9%.", "electronic_dielectric_constant": 9.67, "static_dielectric_constant": 18.6, "mean_born_charges_e": {"Ge": 2.27, "Se": -1.79}}, "run_times": ["r²SCAN+rVV10 relaxation, perturbation theory with a field and Allen–Feldman sums in our DFT code (100 atoms): 1,046 s on 16 vCPUs (AMD EPYC)."]}